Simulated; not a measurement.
{"formula": "LaY2Sn", "space_group": "Cmcm", "property": "plasma frequency and Fermi velocity", "method": {"name": "r²SCAN", "program": "The DFT code and BoltzTraP2 26.3.1", "known_error": "In our tests on 28 metals, its plasma frequencies missed the measured ones by 13% in the median and were mostly too high, most of all in the magnets Fe and FeSn, at 1.7 and 2.6 times the measured."}, "notes": ["BoltzTraP2 interpolated the bands from 6118 irreducible k-points. The sums over the Fermi surface are at 300 K, without spin–orbit coupling. The plasma frequency is Drude's, unscreened. All electrons are taken to have one mean free path λ, which isn't calculated. Correlations that make electrons heavier are left out.", "These are the figures of the magnetic order that is given, and can change much with that order.", "The remaining notes are on the crystal's structure and ground state.", "r²SCAN can give a metal moments that are too large, or that the real one lacks, and can choose the wrong order."], "values": {"plasma_frequency_eV": 1.8, "rms_fermi_velocity_1e5_m_per_s": 2.29, "resistivity_times_mean_free_path_1e-16_ohm_m2": 37.8, "lowest_plasma_frequency_eV": 1.48, "highest_plasma_frequency_eV": 1.96, "resistivity_times_mean_free_path_along_best_axis_1e-16_ohm_m2": 31.0, "resistivity_times_mean_free_path_along_worst_axis_1e-16_ohm_m2": 55.5, "spin_polarisation_of_current_percent": 50}, "structure": {"cell": {"a": 4.724, "b": 23.015, "c": 4.821}, "sites": [["La", "4c", 0, 0.1955, 0.25], ["Y", "4c", 0, 0.5657, 0.25], ["Y", "4c", 0, 0.9412, 0.25], ["Sn", "4c", 0, 0.3416, 0.25]], "relaxed_in": "r²SCAN", "starting_structure": "a calculated one from the Alexandria database"}, "ground_state": {"method": "r²SCAN", "program": "dft", "energy_above_hull_meV_per_atom": 49, "magnetic_order": "ferromagnetic"}, "notes_on_the_results": {"notes": ["The plasma frequency is 1.96 eV along c, 1.91 along a and 1.48 along b, with a root mean square of 1.80.", "The resistivity times λ is 31.0 × 10⁻¹⁶ Ω m² along c, 34.4 along a and 55.5 along b, with a harmonic mean of 37.8.", "The mean plasma frequency is 1.56 eV for the majority spin and 0.90 eV for the minority spin, which add in squares. In these sums the two spins have 0.54 and 0.23 states per eV and atom, with root-mean-square velocities of 2.37 and 2.11 × 10⁵ m/s. With one relaxation time, the current's spin polarisation is 50%, in favour of the majority spin."]}, "run_times": {"this_property": ["r²SCAN single point with band energies, 24 runs (16 atoms, 200 k-points, spin-polarised): from 67 s (bands at 44 k-points) to 3.8 min (bands at 612 k-points) on 16 vCPUs, summing to 71 min.", "BoltzTraP2, band interpolation and Boltzmann transport, 5 runs (16 atoms): from 5 s (23 bands, 44 irreducible k-points) to 28 s (24 bands, 2,170 irreducible k-points) on 4 vCPUs (AMD EPYC), summing to 54 s.", "BoltzTraP2, band interpolation and Boltzmann transport (16 atoms, 24 bands, 6,118 irreducible k-points): 2.2 min on 32 vCPUs (Intel Xeon).", "Together these used 20 vCPU-hours."]}}